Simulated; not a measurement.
{"formula": "Tm3B5O12", "space_group": "Pmna", "property": "point defect", "of": {"defect": "interstitial H"}, "method": {"name": "DD-RSH-CAM supercell at one k-point, with the atoms held where r²SCAN left them after a search in PBEsol, and corrected for its size", "program": "VASP 6.6.1, with our DFT code for the band gap and the permittivities, and pydefect 0.10.1 for the correction", "known_error": "Hydrogen's levels were 0.13 eV from measured ones on average in eight semiconductors, though in wide gaps it came out deep where a shallow state is also seen."}, "notes": ["Charges from +1 to −1 were calculated, in a supercell of 160 atoms whose images lie 9.1 Å apart. There, at one mean-value k-point, away from Γ, VASP relaxed eleven defect structures with PBEsol, and then, with r²SCAN, the best at each charge that the defect held. A relaxation stops, often at its first step in the second functional, once it is predicted to gain under 4 meV more in the first or 8 meV in the second, and that gain is counted. One that runs out of steps may have up to 50 meV left. The size correction (after Kumagai and Oba) uses a static permittivity of 9.5 to 9.9 by axis.", "Only its likeliest places were calculated, so a lower one may have been missed. Only the nearest neighbours are listed, so longer bonds may be left out.", "In our tests on nine oxides of Zn, Cd or main-group metals, DD-RSH-CAM's gap was always wider than the measured one, by 0.7 eV on average. So this gap may be too wide, and levels may lie nearer one edge or both than is given.", "The remaining notes are on the crystal's structure and ground state.", "The measured crystal that matches it was made under high pressure, and may be only metastable at normal pressure.", "Tm is calculated as trivalent, with its 4f electrons held in the core, so their moment and levels are left out. Its PAW file is pslibrary's, regenerated with an added f projector that was set by agreement with VASP.", "The gap in r²SCAN is usually too narrow, but the 4f levels that are left out, above all Pr's and Tb's, can really lie inside a wide gap, and make the real one narrower still."], "structure": {"cell": {"a": 12.738, "b": 4.569, "c": 12.42}, "sites": [["Tm", "4e", 0.1323, 0, 0], ["Tm", "8i", 0.1354, -0.0019, 0.3065], ["B", "4f", 0.3384, 0.5, 0], ["B", "4h", 0, 0.4567, 0.6263], ["B", "4h", 0, 0.4626, 0.8506], ["B", "8i", 0.2019, 0.4678, 0.1509], ["O", "4g", 0.25, 0.3402, 0.25], ["O", "4h", 0, 0.2417, 0.9301], ["O", "4h", 0, 0.2399, 0.3602], ["O", "4h", 0, 0.3034, 0.7386], ["O", "8i", 0.095, 0.3392, 0.1452], ["O", "8i", 0.0959, 0.3346, 0.5743], ["O", "8i", 0.2042, 0.2212, 0.8483], ["O", "8i", 0.2332, 0.3085, 0.4356]], "relaxed_in": "r²SCAN", "starting_structure": "a measured one from the Crystallography Open Database"}, "values": {"host_band_gap_eV": 8.94, "stable_charges": [1, -1], "transition_levels": [{"charges": "+1/-1", "above_valence_band_eV": 6.29, "below_conduction_band_eV": 2.65}]}, "ground_state": {"method": "r²SCAN", "program": "our DFT code", "energy_above_hull_meV_per_atom": 5, "magnetic_order_without_4f_moments": "none"}, "notes_on_the_results": {"notes": ["VASP then ran DD-RSH-CAM on three of the defect's structures and on the perfect cell, with the atoms held. Those are the states that were stable in r²SCAN or might become so, and the hybrid hasn't tested any other charge. The valence-band top is the perfect cell's highest level, moved by r²SCAN's step from its k-point to the true top, and the gap of 8.9 eV is DD-RSH-CAM's by our DFT code. The 4f electrons of Tm are held in the core, so any band edge, level or trapping that they would bring is left out. DD-RSH-CAM's share of exact exchange falls from 100% at short range to 30% at long range, which is the inverse of the crystal's electronic permittivity, and is half way between at 0.3 Å.", "As the Fermi level rises through the gap, the defect's charge goes from +1 to −1. (+1/−1) lies 6.29 eV above the valence-band top and 2.65 eV below the conduction-band bottom. It takes more than one electron at once (negative U), and there the charge 0 lies 1.21 eV higher.", "Counting from the valence-band top, the study from r²SCAN's energies, in HSE06's gap of 7.2 eV, has (+1/−1) at 5.04 eV. That puts (+1/−1) 2.13 eV below HSE06's conduction-band bottom.", "At a charge of +1, it has 1 O at 1.08 Å. At a charge of −1, it has 2 Tm at 2.04 Å, 4 O at 2.14 to 2.19 Å and 2 B at 2.45 Å."]}, "run_times": {"this_property": ["Our DFT code, r²SCAN DFPT permittivity and Born charges with their ground state (80 atoms, 12 k-points): 5.1 min on 16 vCPUs (AMD EPYC).", "Our DFT code, RPA@r²SCAN dielectric matrix at one q-point with its ground state (80 atoms, 2 k-points, 3,015 empty bands, 100 eV screening cutoff): 3.5 min on 16 vCPUs (AMD EPYC).", "Our DFT code, DD-RSH-CAM single point (80 atoms, 8 k-points): 2.6 min on 32 vCPUs (AMD EPYC).", "Our DFT code, DD-RSH-CAM's screened stand-in single point with band energies (80 atoms, 8 k-points, bands at 2 k-points): 3.6 min on 32 vCPUs (AMD EPYC).", "Our DFT code, r²SCAN single point (80 atoms, 12 k-points): 53 s on 16 vCPUs (Intel Xeon).", "Our DFT code, HSE06 single point with band energies (80 atoms, 8 k-points, bands at 2 k-points): 10 min on 32 vCPUs (Intel Xeon).", "Our DFT code, r²SCAN single point with band energies (80 atoms, 32 k-points, bands at 4 k-points): 40 s on 16 vCPUs (Intel Xeon).", "Our DFT code, r²SCAN DFPT Γ-point phonons, permittivity and Born charges with their ground state (80 atoms, 12 k-points): 76 min on 16 vCPUs (Intel Xeon).", "pydefect, finite-size charge corrections, 14 runs: 3 to 5 s each on 4 vCPUs (AMD EPYC), summing to 48 s.", "Its runs, timed or not, include those on the perfect crystal, and the semilocal search for the defect's structures."]}}